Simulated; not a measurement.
{"formula": "Zn4Se3S", "space_group": "P-43m", "property": "refractive index and optical absorption", "method": {"name": "r²SCAN by independent particles, moved to HSE06's gap, without excitons, local fields, phonons or spin–orbit coupling", "program": "dft", "known_error": "In our tests on 54 crystals with direct gaps over 1.2 eV, it missed the refractive index measured below the gap by 3% on average, while Abbe numbers were about a quarter too high, and absorption near the edge was often only half the measured."}, "notes": ["The onsets share the error of HSE06's gap. In our tests on 150 semiconductors to which it gave 1 to 4 eV, HSE06 missed the measured gap by 0.3 eV on average, and was up to about 1 eV too narrow in ionic ones.", "The remaining notes are on the crystal's structure and ground state.", "The gap in r²SCAN is typically 20 to 30% too narrow, by our tests."], "caution": "Some of these results are doubtful; see the notes after them.", "values": {"refractive_index_at_long_wavelengths": 2.42, "electronic_permittivity": 5.85, "refractive_index_at_589_nm": 2.56, "abbe_number": null, "onset_of_direct_absorption_at_1_per_μm_eV": 2.61, "onset_above_band_gap_eV": 0.02, "onset_of_direct_absorption_at_10_per_μm_eV": 3.89, "direct_absorption_at_589_nm_per_μm": 0, "efficiency_of_an_ideal_solar_cell_0.5_μm_thick_by_direct_absorption_percent": 10.1}, "structure": {"cell": {"a": 5.597}, "sites": [["Zn", "4e", 0.2436, 0.2436, 0.2436], ["Se", "3c", 0, 0.5, 0.5], ["S", "1a", 0, 0, 0]], "relaxed_in": "r²SCAN", "starting_structure": "an ordered model of a disordered alloy, made by putting other elements into a structure from the Materials Project or the Crystallography Open Database and relaxing it with the learned potential PET-OMat"}, "ground_state": {"method": "r²SCAN", "program": "dft", "energy_above_hull_meV_per_atom": 7, "magnetic_order": "none"}, "notes_on_the_results": {"notes": ["Every transition is moved up by 0.58 eV, which makes the least direct gap 2.59 eV, as in HSE06. That is also its band gap.", "The transition across r²SCAN's least direct gap, at Γ, is allowed: its Kane energy 2|p|²/m is 11.94 eV, as a mean over polarisations. That is summed over the 3 transitions within about 0.03 eV of the lowest.", "Up to 10 eV, the mean ε₂, smoothed, has peaks of 16 at 6.5 eV and 8.3 at 8.3 eV.", "The index rises by 0.1696 from 656 to 486 nm, for an Abbe number of 9.2, which doesn't count, since the crystal absorbs at or near those wavelengths.", "Sunlight (AM1.5G) offers 5.2 mA/cm² above the band gap of 2.59 eV, of which a film 500 nm thick on a mirror, with no reflection at its front, absorbs 4.8. With only the radiative loss of a perfect absorber with that gap, a film's efficiency would be 10.1%.", "Spin–orbit coupling, which is left out, narrows the band gap by 0.10 eV, and may move the onsets by as much."]}, "run_times": {"this_property": ["HSE06 single point (8 atoms, 54 k-points): 11 s on 16 vCPUs (AMD EPYC).", "r²SCAN single point with independent-particle optics, 2 runs (8 atoms, 5×5×5 k-mesh): 8 s (1 k-point for the optics, 14 empty bands) and 74 s (34 empty bands) on 4 vCPUs (AMD EPYC).", "Together these used 8.4 vCPU-minutes."]}}